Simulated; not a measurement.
{"formula": "ScIrAl", "space_group": "Pnma", "property": "electric field gradients and quadrupole couplings", "method": {"name": "r²SCAN", "program": "dft", "known_error": "These runs use's own PAW data, which differ from the ground state's."}, "notes": ["The gradients are for atoms at rest. Vzz is the tensor's principal value of largest size. A coupling is the size of eQVzz/h, for the isotope's tabulated quadrupole moment Q (Stone, IAEA, INDC(NDS)-0833, 2021).", "Spin–orbit coupling is left out, which can move the gradients at and beside Ir. In our tests it moved some heavy elements' by next to nothing, and Bi's in Bi₂Se₃ by over half."], "caution": "Some of these results are doubtful; see the notes after them.", "structure": {"cell": {"a": 6.43, "b": 4.163, "c": 7.641}, "sites": [["Sc", "4c", 0.0306, 0.25, 0.1748], ["Ir", "4c", 0.2588, 0.25, 0.8755], ["Al", "4c", 0.1428, 0.25, 0.5568]], "relaxed_in": "r²SCAN", "starting_structure": "a calculated one from the Open Quantum Materials Database"}, "values": {"sites": {"Sc": {"Vzz_1e21_V_per_m2": 1.55, "asymmetry": 0.33, "isotope": "45Sc", "quadrupole_coupling_size_MHz": 8.26, "highest_NQR_line_MHz": 1.75}, "Ir": {"Vzz_1e21_V_per_m2": 22.1, "asymmetry": 0.28, "Vzz_axis": "at 37° to its shortest bond (to Al)", "isotope": "191Ir", "quadrupole_coupling_size_MHz": 437, "highest_NQR_line_MHz": 221}, "Al": {"Vzz_1e21_V_per_m2": -1.53, "asymmetry": 0.58, "isotope": "27Al", "quadrupole_coupling_size_MHz": 5.41, "highest_NQR_line_MHz": 1.53}}}, "ground_state": {"method": "r²SCAN", "program": "dft", "energy_above_hull_meV_per_atom": 21, "magnetic_order": "none"}, "notes_on_the_results": {"notes": ["By Löwdin's projections in the DFT code, Ir's d orbitals hold 8.25 electrons, and dxy + dx²−y² − (dxz + dyz)/2 − dz² is −0.03, with z along the axis of Vzz. These counts move charge from anions to cations, so they compare only between sites with like neighbours, and to about 0.03 electron. A positive imbalance makes Vzz more positive, but uneven p orbitals, which aren't counted, often outweigh it.", "The gradient at Ir is less sure than the known error says.", "At Sc and Al, a coarser mesh of k-points may change the gradient by up to a quarter, or by 0.04 × 10²¹ V/m² where it is small."]}, "run_times": {"this_property": ["r²SCAN single point with electric field gradients (12 atoms, 910 k-points): 1.7 min on 4 vCPUs (Intel Xeon).", "r²SCAN single point with electric field gradients on a coarser k-mesh as a check (12 atoms, 420 k-points): 32 s on 4 vCPUs (Intel Xeon).", "r²SCAN single point (12 atoms, 420 k-points): 33 s on 4 vCPUs (AMD EPYC).", "Together these used 11 vCPU-minutes."]}}